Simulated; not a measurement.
{"series": "Permittivity and gap: perovskite BaSnO₃, as a (hkl) film at 0% biaxial strain", "what_changes": "the film's plane", "about": "These values are gathered from the members' own records, and the series may have further members that aren't given here. A pair of members is compared in the methods that have both. The methods disagree on it if two put it in opposite orders, each by more than any stated margin, and it's otherwise too close to tell if one is within that margin. Signs are counted likewise. A percentage is null where the mean size is within the margin. Agreement between methods doesn't show that they're right.", "quantities": [{"quantity": "1000 over the static permittivity normal to the film", "methods_and_checks": ["DFT in VASP at 0 K, in small ordered cells, from structures that the learned potential PET-MAD proposed. Each functional has its own relaxations. A ferroelectric cell's permittivity is that of one frozen domain. So a dopant or strain that makes it more polar can lower it here, and yet raise it at room temperature, by bringing the Curie point nearer. No such permittivity has a check against measurements. Of the checks against measurements that bear on such cells, r²SCAN+rVV10 passed 2 and missed 1, as the members' records say."], "members": [{"member": "(001)", "note": "Its own record lists a doubt.", "r²SCAN+rVV10": 54.5, "PBEsol": 46.2, "LDA": 48.8}, {"member": "(110)", "note": "Its own record lists a doubt.", "r²SCAN+rVV10": 54.8, "PBEsol": 45.9, "LDA": 49.0}, {"member": "(111)", "note": "Its own record lists a doubt.", "r²SCAN+rVV10": 54.5, "PBEsol": 45.1, "LDA": 48.2}], "agreement": {"margin": 0.5, "all methods": {"on_each_member's_sign": {"agree": 3, "disagree": 0}, "on_each_pair's_order": {"agree": 0, "disagree": 0, "too_close_to_tell": 3}}, "PBEsol against r²SCAN+rVV10": {"on_each_member's_sign": {"agree": 3, "disagree": 0}, "on_each_pair's_order": {"agree": 0, "disagree": 0, "too_close_to_tell": 3}, "mean_difference": -8.87, "mean_absolute_difference_as_percent_of_the_mean_size": 16.2, "mean_absolute_difference_in_changes_between_members_as_percent_of_their_mean_size": null}, "LDA against r²SCAN+rVV10": {"on_each_member's_sign": {"agree": 3, "disagree": 0}, "on_each_pair's_order": {"agree": 0, "disagree": 0, "too_close_to_tell": 3}, "mean_difference": -5.93, "mean_absolute_difference_as_percent_of_the_mean_size": 10.9, "mean_absolute_difference_in_changes_between_members_as_percent_of_their_mean_size": null}}}, {"quantity": "1000 over the mean static permittivity", "methods_and_checks": ["DFT in VASP at 0 K, in small ordered cells, from structures that the learned potential PET-MAD proposed. Each functional has its own relaxations. A ferroelectric cell's permittivity is that of one frozen domain. So a dopant or strain that makes it more polar can lower it here, and yet raise it at room temperature, by bringing the Curie point nearer. No such permittivity has a check against measurements. Of the checks against measurements that bear on such cells, r²SCAN+rVV10 passed 2 and missed 1, as the members' records say."], "members": [{"member": "(001)", "note": "Its own record lists a doubt.", "r²SCAN+rVV10": 54.6, "PBEsol": 46.5, "LDA": 49.0}, {"member": "(110)", "note": "Its own record lists a doubt.", "r²SCAN+rVV10": 54.5, "PBEsol": 46.6, "LDA": 49.1}, {"member": "(111)", "note": "Its own record lists a doubt.", "r²SCAN+rVV10": 54.6, "PBEsol": 46.8, "LDA": 49.1}], "agreement": {"margin": 0.5, "all methods": {"on_each_member's_sign": {"agree": 3, "disagree": 0}, "on_each_pair's_order": {"agree": 0, "disagree": 0, "too_close_to_tell": 3}}, "PBEsol against r²SCAN+rVV10": {"on_each_member's_sign": {"agree": 3, "disagree": 0}, "on_each_pair's_order": {"agree": 0, "disagree": 0, "too_close_to_tell": 3}, "mean_difference": -7.93, "mean_absolute_difference_as_percent_of_the_mean_size": 14.5, "mean_absolute_difference_in_changes_between_members_as_percent_of_their_mean_size": null}, "LDA against r²SCAN+rVV10": {"on_each_member's_sign": {"agree": 3, "disagree": 0}, "on_each_pair's_order": {"agree": 0, "disagree": 0, "too_close_to_tell": 3}, "mean_difference": -5.5, "mean_absolute_difference_as_percent_of_the_mean_size": 10.1, "mean_absolute_difference_in_changes_between_members_as_percent_of_their_mean_size": null}}}, {"quantity": "the permittivity between fields of ±1 MV/cm normal to the film", "methods_and_checks": ["DFT in VASP at 0 K, in small ordered cells, from structures that the learned potential PET-MAD proposed. Each functional has its own relaxations. For such cells it has no check against measurements."], "members": [{"member": "(001)", "note": "Its own record lists a doubt.", "r²SCAN+rVV10": 18.3, "PBEsol": 21.6, "LDA": 20.5}, {"member": "(110)", "note": "Its own record lists a doubt.", "r²SCAN+rVV10": 18.2, "PBEsol": 21.8, "LDA": 20.5}, {"member": "(111)", "note": "Its own record lists a doubt.", "r²SCAN+rVV10": 18.4, "PBEsol": 22.2, "LDA": 20.8}], "agreement": {"margin": 0.6, "all methods": {"on_each_member's_sign": {"agree": 3, "disagree": 0}, "on_each_pair's_order": {"agree": 0, "disagree": 0, "too_close_to_tell": 3}}, "PBEsol against r²SCAN+rVV10": {"on_each_member's_sign": {"agree": 3, "disagree": 0}, "on_each_pair's_order": {"agree": 0, "disagree": 0, "too_close_to_tell": 3}, "mean_difference": 3.57, "mean_absolute_difference_as_percent_of_the_mean_size": 19.5, "mean_absolute_difference_in_changes_between_members_as_percent_of_their_mean_size": null}, "LDA against r²SCAN+rVV10": {"on_each_member's_sign": {"agree": 3, "disagree": 0}, "on_each_pair's_order": {"agree": 0, "disagree": 0, "too_close_to_tell": 3}, "mean_difference": 2.3, "mean_absolute_difference_as_percent_of_the_mean_size": 12.6, "mean_absolute_difference_in_changes_between_members_as_percent_of_their_mean_size": null}}}, {"quantity": "the gap, in eV", "methods_and_checks": ["DFT in VASP at 0 K, in small ordered cells, from structures that the learned potential PET-MAD proposed. Each functional has its own relaxations, but for the hybrids and any G₀W₀, which are on the r²SCAN+rVV10 structures. Of the checks against measurements that bear on such cells, HSE06 passed 1 and missed none, as the members' records say."], "members": [{"member": "(001)", "note": "Its own record lists a doubt.", "r²SCAN+rVV10": 1.62, "PBEsol": 0.96, "LDA": 1.21, "HSE06": 2.63, "dielectric-dependent hybrid": 2.9, "G₀W₀": 2.7}, {"member": "(110)", "note": "Its own record lists a doubt.", "r²SCAN+rVV10": 1.62, "PBEsol": 0.96, "LDA": 1.22, "HSE06": 2.63, "dielectric-dependent hybrid": 2.9}, {"member": "(111)", "note": "Its own record lists a doubt.", "r²SCAN+rVV10": 1.62, "PBEsol": 0.99, "LDA": 1.23, "HSE06": 2.63, "dielectric-dependent hybrid": 2.9, "G₀W₀": 2.7}], "agreement": {"margin": 0.02, "all methods": {"on_each_member's_sign": {"agree": 3, "disagree": 0}, "on_each_pair's_order": {"agree": 0, "disagree": 0, "too_close_to_tell": 3}}, "PBEsol against r²SCAN+rVV10": {"on_each_member's_sign": {"agree": 3, "disagree": 0}, "on_each_pair's_order": {"agree": 0, "disagree": 0, "too_close_to_tell": 3}, "mean_difference": -0.65, "mean_absolute_difference_as_percent_of_the_mean_size": 40.1, "mean_absolute_difference_in_changes_between_members_as_percent_of_their_mean_size": null}, "LDA against r²SCAN+rVV10": {"on_each_member's_sign": {"agree": 3, "disagree": 0}, "on_each_pair's_order": {"agree": 0, "disagree": 0, "too_close_to_tell": 3}, "mean_difference": -0.4, "mean_absolute_difference_as_percent_of_the_mean_size": 24.7, "mean_absolute_difference_in_changes_between_members_as_percent_of_their_mean_size": null}, "HSE06 against r²SCAN+rVV10": {"on_each_member's_sign": {"agree": 3, "disagree": 0}, "on_each_pair's_order": {"agree": 0, "disagree": 0, "too_close_to_tell": 3}, "mean_difference": 1.01, "mean_absolute_difference_as_percent_of_the_mean_size": 62.3, "mean_absolute_difference_in_changes_between_members_as_percent_of_their_mean_size": null}, "dielectric-dependent hybrid against r²SCAN+rVV10": {"on_each_member's_sign": {"agree": 3, "disagree": 0}, "on_each_pair's_order": {"agree": 0, "disagree": 0, "too_close_to_tell": 3}, "mean_difference": 1.28, "mean_absolute_difference_as_percent_of_the_mean_size": 79.0, "mean_absolute_difference_in_changes_between_members_as_percent_of_their_mean_size": null}, "G₀W₀ against r²SCAN+rVV10": {"on_each_member's_sign": {"agree": 2, "disagree": 0}, "on_each_pair's_order": {"agree": 0, "disagree": 0, "too_close_to_tell": 1}, "mean_difference": 1.08, "mean_absolute_difference_as_percent_of_the_mean_size": 66.7, "mean_absolute_difference_in_changes_between_members_as_percent_of_their_mean_size": null}}}]}